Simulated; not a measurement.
{"property": "capture of carriers at a defect's level", "host": "wurtzite AlN", "formula": "AlN", "space_group": "P6_3mc", "defect": "Cl on a site of N", "symbol": "Cl_N", "level": "(+2/+1)", "series": ["Capture at the levels of Cl_N in wurtzite AlN", "Capture at the (+2/+1) level of Cl_N in wurtzite AlN, alone and with a neighbouring defect", "Capture at the (+2/+1) level of defects on a site of N in wurtzite AlN", "Capture at the (+2/+1) level of Cl on an anion's site, in several hosts"], "method": "Every value is calculated by DFT, and not measured, in our plane-wave PAW DFT code. Each is under its method's name: the screened hybrid HSE06; DD-r²SCAN, which is r²SCAN with a share of 1/ε∞ = 0.236 of unscreened exact exchange; the middle-range hybrid HISS; or plain r²SCAN, whose gap is too narrow. The cell has 160 sites, on r²SCAN's lattice, with one mean-value k-point and smooth cutoffs centred on 480 eV (HSE06 and HISS) and 510 eV (DD-r²SCAN and r²SCAN). Each charge's start came from a search of many sites, shapes and spins in r²SCAN and HSE06. HSE06 relaxed those starts. To find two states that a downhill path joins, one charge's structure is then given the other charge and relaxed. Each method relaxed both states at those spins, and followed each along the line through the minima, with closed shells kept unpolarised. Lower electronic states were searched for at both minima's structures, and not at the other points. The points take a looser SCF tolerance than the default, which moved a test's energy by under 0.2 meV. Where the carrier leaves its orbital on the defect, the difference of the two curves is extended as a straight line. Levels have Kumagai and Oba's correction (Phys. Rev. B 89, 195205), and count from that method's own band edges. The ions beyond the cell are added, as a second vibration that a point charge displaces, to the relaxation energies, Huang–Rhys factors, light, barriers and cross-sections. Cross-sections follow Alkauskas, Yan and Van de Walle (Phys. Rev. B 90, 075202), on each method's anharmonic curves. All take HSE06's electron–phonon coupling with the bands within 26 meV of the edge, uncorrected for the cell's charge, and a point charge's Sommerfeld factor at HSE06's harmonic mean mass. That analysis is by our own code. There is no spin–orbit coupling, dispersion term, vibrational entropy or narrowing of the gap by vibrations.", "lab_check": {"result": "This kind missed most of the marks that were set before it was compared with measurements. Only its levels passed. The figures are HSE06's, mostly for Si, Ge and GaN, and no gate oxide or silicon nitride was checked.", "levels": "Passed in HSE06 and DD-r²SCAN, and missed in the other two. 55 of 57 were found, and missed by 0.13 eV on average (10% of the gap), and by up to 0.67. DD-r²SCAN's missed by 0.13, HISS's by 0.18 and r²SCAN's by 0.28. Differences within a host missed by 0.14 eV, which is 90% of their mean size, though those over 0.2 eV had the right sign in 93% of pairs. The only three in oxides (Ga₂O₃ and ZnO) were all about 0.4 eV too shallow (34 to 71% of their depth). HSE06's gaps of GaN and AlN are 8% too narrow, and the other hybrids' 5 to 16% too wide. Oxides' gaps may be further off.", "relaxation_energies": "Missed. 20 were too large by 0.17 eV on average (53% of the measured mean), as an offset and not a factor, and the other hybrids' were larger still. In GaN about 0.07 eV of that comes from how the measured ones are defined. Changes within a host were good to 28%, and those over 0.1 eV had the right sign in 96% of pairs. Ten phonon energies were 37% too low, largely as they leave out the ions beyond the cell.", "light": "Missed. All 16 energies were too low, by 0.45 eV on average (17%; DD-r²SCAN's missed by 12% and HISS's by 11%) and by up to 1.3 in ZnO, though changes over 0.2 eV within a host all had the right sign. Ten widths in GaN were within 11% on average, but their order was unreliable.", "cross_sections": "Missed badly. 30 of 44 got a value. The 16 that release under three times their relaxation energy were off by a median factor of 10, and by up to 10⁵. The other 14 were off by a median factor of about 6,000, and by up to 10¹⁰ or more, nearly all too low, as were all 7 at attractive centres.", "barriers": "Missed. The cross-sections' own had a value for only 11, which missed by 0.02 eV on average, or as much as their size. Of the 16 classical barriers on the curves, 8 were under 0.1 eV, and the rest were 0.12 to 2.3 eV. So a high barrier or a small cross-section here doesn't show that the real capture is slow."}, "known_error": "A random sample, of 69 levels of 25 defects, was repeated in HSE06 in a cell about twice as large, at one k-point. In gaps over 2 eV the levels moved by 0.3% of the gap on average, the relaxation energies by 1.5% of their mean and the barriers by 5% of theirs. In narrower gaps those were 1.3%, 7% and 27%, the last mostly in a few cases. Cross-sections typically moved under twofold, but at worst by over 10⁵ (in Ge). By the later, fuller set of those repeats, about one in nine distances between the minima, and one in seven Huang–Rhys factors, moved by 10% or more. Searching 26 crossings in all coordinates changed their barriers by about 20% of their mean, and lowered 5 by over 0.1 eV. In a small cell, VASP's HSE06 repeated 172 sums of the two relaxation energies to 0.3% of their mean in the wider gaps, and to 0.5% in the narrower. In one more it ended in another electronic state, and was 55% higher. A barrier that rests on an extended curve is rough. Searching 47 defects again, with three times the random moves, found a state that was over 0.1 eV lower at 5 of their 154 stable charges (3%), all in oxides.", "definitions": "Q is the mass-weighted distance along the straight line from the higher charge's minimum (x = 0) to the lower's (x = 1). A charge's relaxation energy is its energy at the other's structure above its own minimum. Its phonon energy is from the cell's curvature along Q about that minimum, and its Huang–Rhys factor counts the phonons in its relaxation. A barrier on the curves is the least classical energy at which the two states meet, with the carrier at its band's edge. Tunnelling or a crossing off the line can make a real activation energy far lower, and a repulsive centre's field adds to it. Marcus's is (released − λ)²/4λ, for the mean relaxation energy λ, where the two are within twofold. A capture is inverted if it releases more than the final charge's relaxation energy. Light's energies are vertical ones, between the level and that band's edge. They're given where they lie in the gap and both charges keep the carrier on the defect, and don't show that it glows. A width is at half height, for a Gaussian. It takes one vibration along the line for all those in the cell, and so is narrower than they would give wherever soft and stiff ones both take part. A cross-section is for direct capture by many phonons alone, into one final structure, and is the coefficient over √(3kT/m), with the density-of-states mass. It leaves out capture through excited or hydrogen-like states, other vibrations, Auger capture and light, so a real one can be far larger. The carrier is taken to be in its band, though many oxides trap holes by themselves. A host's atom between the sites, with an empty site beside it, has sometimes just swung aside by about 1 Å, with its bonds whole. A small v is a vacancy.", "band_gap_eV": {"HSE06": 5.59, "DD-r²SCAN": 6.65, "HISS": 6.62, "r²SCAN": 4.91}, "level_above_valence_band_eV": {"HSE06": 4.68, "DD-r²SCAN": 5.18, "HISS": 5.26, "r²SCAN": 4.05}, "distance_between_the_minima_u½Å": {"HSE06": 1.88, "DD-r²SCAN": 1.9, "HISS": 1.88, "r²SCAN": 1.89}, "longest_move_of_an_atom_Å": {"HSE06": 0.24, "DD-r²SCAN": 0.24, "HISS": 0.24, "r²SCAN": 0.24}, "part_of_each_relaxation_energy_from_ions_beyond_the_cell_eV": 0.2, "states": [{"charge": 2, "net_spin_μB": 0, "structure_in_HSE06": "One Cl lies on a 4-fold site of N, with 4 Al at 2.29 to 2.47 Å. Of the host's other atoms, these have drawn together: Al–N from 3.08 to 2.28 Å.", "relaxation_energy_eV": {"HSE06": 1.37, "DD-r²SCAN": 1.48, "HISS": 1.5, "r²SCAN": 1.37}, "phonon_energy_meV": {"HSE06": 52, "DD-r²SCAN": 54, "HISS": 55, "r²SCAN": 52}, "Huang_Rhys_factor": {"HSE06": 24.0, "DD-r²SCAN": 25.0, "HISS": 25.0, "r²SCAN": 24.0}}, {"charge": 1, "net_spin_μB": 1, "structure_in_HSE06": "One Cl lies on a 4-fold site of N, with 4 Al at 2.28 to 2.46 Å. Of the host's other atoms, these have drawn together: Al–Al from 3.11 to 2.59 Å and Al–Al from 3.11 to 2.60 Å.", "relaxation_is_a_rough_one_from_an_extended_curve_in": "HSE06, DD-r²SCAN, HISS and r²SCAN", "relaxation_energy_eV": {"HSE06": 1.09, "DD-r²SCAN": 1.35, "HISS": 1.37, "r²SCAN": 1.09}, "phonon_energy_meV": {"HSE06": 55, "DD-r²SCAN": 58, "HISS": 59, "r²SCAN": 54}, "Huang_Rhys_factor": {"HSE06": 18.0, "DD-r²SCAN": 22.0, "HISS": 22.0, "r²SCAN": 18.0}}], "electron_capture": {"reaction": "Cl_N(+2) + e⁻ → Cl_N(+1)", "centre": "attractive", "energy_released_eV": {"HSE06": 0.91, "DD-r²SCAN": 1.47, "HISS": 1.36, "r²SCAN": 0.86}, "barrier_rests_on_an_extended_curve_in": "HSE06, DD-r²SCAN, HISS and r²SCAN", "barrier_on_the_curves_eV": {"HSE06": 0.01, "DD-r²SCAN": 0.0, "HISS": 0.0, "r²SCAN": 0.02}, "Marcus's_barrier_eV": {"HSE06": 0.02, "DD-r²SCAN": 0.0, "HISS": 0.0, "r²SCAN": 0.03}, "absorbed_light_that_frees_the_carrier_eV": {"HSE06": 2.28, "DD-r²SCAN": 2.95, "HISS": 2.86, "r²SCAN": 2.22}, "doubts_on_the_cross_section": "A value over 1.4e-13 cm² passes what s-wave scattering allows at 300 K, so it only shows that the capture is very fast.", "direct_multiphonon_cross_section_at_300_K_cm²": {"HSE06": 3.1e-12, "DD-r²SCAN": 3.6e-12, "HISS": 3.7e-12, "r²SCAN": 2.6e-12}, "its_range_among_the_hybrids_in_decades": 0.1, "in_HSE06": {"coupling_eV_per_u½Å": 0.22, "coupling_taken_at": "Cl_N(+1)", "Sommerfeld_factor_at_300_K": 22.0, "coefficient_at_300_K_cm³_per_s": 6.6e-05, "cross_section_cm²": {"150 K": 6.6e-12, "450 K": 1.9e-12}, "its_activation_energy_near_300_K_eV": -0.03}}, "hole_capture": {"reaction": "Cl_N(+1) + h⁺ → Cl_N(+2)", "centre": "repulsive", "energy_released_eV": {"HSE06": 4.68, "DD-r²SCAN": 5.18, "HISS": 5.26, "r²SCAN": 4.05}, "barrier_on_the_curves_eV": {"HSE06": "over 2.5", "DD-r²SCAN": "over 2.5", "HISS": "over 2.5"}, "Marcus's_barrier_eV": {"HSE06": 2.42, "DD-r²SCAN": "over 2.5", "HISS": "over 2.5", "r²SCAN": 1.62}, "emitted_light_eV": {"HSE06": 3.32, "DD-r²SCAN": 3.7, "HISS": 3.76, "r²SCAN": 2.68}, "its_width_at_0_K_eV": {"HSE06": 0.68, "DD-r²SCAN": 0.7, "HISS": 0.71, "r²SCAN": 0.67}, "doubts_on_the_cross_section": "In HSE06 the capture releases over three times its relaxation energy, where one vibration gives far too little, and other routes usually take over.", "direct_multiphonon_cross_section_at_300_K_cm²": {"HSE06": "under 1e-24", "DD-r²SCAN": "under 1e-24", "HISS": "under 1e-24", "r²SCAN": "under 1e-24"}, "in_HSE06": {"coupling_eV_per_u½Å": 0.018, "coupling_taken_at": "Cl_N(+1)", "Sommerfeld_factor_at_300_K": 0.0011}}, "agreement_between_methods": {"the_level_lies": {"in the gap's upper half": "HSE06, DD-r²SCAN, HISS and r²SCAN"}, "the_lower_barrier_on_the_curves_is": {"the electron's": "HSE06, DD-r²SCAN, HISS and r²SCAN"}, "the_electron's_capture_is": {"not inverted": "HSE06, HISS and r²SCAN", "inverted": "DD-r²SCAN"}, "the_hole's_capture_is": {"inverted": "HSE06, DD-r²SCAN, HISS and r²SCAN"}, "range_of_λ_among_the_hybrids_as_percent_of_its_mean": 15}, "atoms_in_HSE06": {"orbital_that_takes_the_carrier": "By Löwdin's projections at x = 0.5 and one k-point, which can make like atoms differ, it has 28% on Al2 (mostly p), 9% on Al5 (mostly p), 9% on Al6 (mostly p), 6% on N1 (mostly p), 6% on N2 (mostly p) and 5% on N4 (mostly p), and 10% on the half of the atoms that is furthest from the defect.", "bonds_and_near_distances_that_change_most_Å_from_+2_to_+1": ["Al2–Al5 2.864 → 2.591", "Al2–Al6 2.871 → 2.601", "Al2–Cl1 2.288 → 2.458", "Al4–N3 2.280 → 2.402", "Al5–N5 1.858 → 1.918", "Al6–N6 1.859 → 1.917"], "columns": "atom | place at x = 0, in Å from the defect's middle | move to x = 1, in Å | moments at x = 0 and 1, in μB | Bader charges likewise", "nearest_atoms": ["Cl1 | 0.00 0.00 0.00 | -0.05 -0.03 0.04 | 0.00 0.00 | -0.98 -0.98", "Al1 | 1.85 -1.07 0.81 | -0.01 0.01 -0.01 | 0.00 0.00 | 2.47 2.47", "Al2 | -1.85 -1.07 0.81 | -0.20 -0.11 0.07 | 0.00 0.25 | 2.47 1.94", "Al3 | 0.00 2.14 0.82 | 0.00 -0.03 -0.02 | 0.00 0.00 | 2.47 2.47", "Al4 | 0.00 0.00 -2.47 | 0.00 0.00 0.09 | 0.00 0.00 | 2.48 2.48", "N1 | -3.14 0.00 0.09 | 0.01 0.07 -0.05 | 0.00 0.06 | -2.48 -2.52", "N2 | -1.57 -2.73 0.09 | 0.06 -0.03 -0.05 | 0.00 0.06 | -2.48 -2.52", "N3 | 0.00 0.00 -4.75 | 0.00 0.00 -0.03 | 0.00 0.00 | -2.50 -2.50", "Al5 | -4.71 -0.89 0.69 | 0.08 -0.06 0.03 | 0.00 0.12 | 2.48 2.46", "Al6 | -3.13 -3.64 0.69 | -0.01 0.10 0.03 | 0.00 0.11 | 2.48 2.46", "N4 | -4.66 -2.69 0.12 | -0.07 -0.04 -0.06 | 0.00 0.06 | -2.48 -2.50", "N5 | -6.21 0.01 0.09 | 0.04 -0.02 0.02 | 0.00 0.00 | -2.48 -2.48", "N6 | -3.12 -5.40 0.11 | 0.00 0.04 0.01 | 0.00 0.00 | -2.48 -2.48"]}, "curves_in_HSE06": {"columns": "x | Q in u½Å | the cell's energy in eV above its own minimum, of Cl_N(+2) | of Cl_N(+1). Brackets mark a point that the curve leaves out, as one charge's electrons are changing their state there or before it, and a dash one that wasn't obtained.", "points": ["-1.50 | -2.82 | 2.606 | (3.322)", "-1.11 | -2.08 | 1.403 | (2.160)", "-0.72 | -1.36 | 0.600 | (1.391)", "-0.35 | -0.65 | 0.139 | (0.949)", "0.00 | 0.00 | 0.000 | (0.759)", "0.25 | 0.47 | 0.072 | 0.555", "0.50 | 0.94 | 0.289 | 0.282", "0.75 | 1.41 | 0.653 | 0.076", "1.00 | 1.88 | 1.168 | 0.000", "1.34 | 2.52 | 2.133 | 0.161", "1.66 | 3.11 | 3.280 | 0.615", "1.98 | 3.72 | 4.728 | 1.412", "2.31 | 4.34 | 6.516 | 2.612"]}, "host_crystal": {"primitive_cell_Å": ["3.1071 0.0000 0.0000", "-1.5536 2.6908 0.0000", "0.0000 0.0000 4.9789"], "supercell_matrix": [[-4, 0, 0], [1, -2, 2], [2, 5, 0]], "nearest_image_Å": 12.4, "means_over_directions_in_r²SCAN": {"optical_permittivity": 4.24, "static_permittivity": 8.23, "mean_longitudinal_optical_phonon_meV": 113}, "masses_of_one_band_and_valley_in_HSE06": {"electron": {"density_of_states": 0.3, "harmonic_mean": 0.3}, "hole": {"density_of_states": 1.6, "harmonic_mean": 0.64}}}, "run_times": ["HSE06 relaxation and search for lower electronic states in our DFT code, 3 runs (160 atoms): 14 to 18 s each on one H100.", "HSE06 in our DFT code: both charges' relaxations, the points of both curves, and the searches for lower electronic states (160 atoms): 106 s on one H100.", "HSE06 relaxation of the perfect supercell, and band edges in the primitive cell, in our DFT code (160 atoms): 16 s on one H200.", "HSE06 electron–phonon couplings with the band edges in our DFT code (160 atoms): 83 s on one H100.", "DD-r²SCAN in our DFT code: both charges' relaxations, the points of both curves, and the searches for lower electronic states (160 atoms): 145 s on one H100.", "DD-r²SCAN relaxation of the perfect supercell, and band edges in the primitive cell, in our DFT code (160 atoms): 17 s on one H200.", "HISS in our DFT code: both charges' relaxations, the points of both curves, and the searches for lower electronic states (160 atoms): 141 s on one H100.", "HISS relaxation of the perfect supercell, and band edges in the primitive cell, in our DFT code (160 atoms): 34 s on one H200.", "r²SCAN in our DFT code: both charges' relaxations, the points of both curves, and the searches for lower electronic states (160 atoms): 481 s on 32 vCPUs (AMD EPYC 9755).", "r²SCAN relaxation of the perfect supercell, and band edges in the primitive cell, in our DFT code (160 atoms): 12 s on one H200."]}